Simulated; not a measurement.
{"formula": "Rb7GdFe6O2(PO4)8", "space_group": "P-1", "property": "refractive index and optical absorption", "method": {"name": "r²SCAN+U by independent particles, moved to HSE06's gap, without excitons, local fields, phonons or spin–orbit coupling", "program": "dft", "known_error": "We have no test on magnets, and in our tests on 54 other crystals with direct gaps over 1.2 eV, it missed the refractive index measured below the gap by 3% on average."}, "notes": ["In a magnet one shift for all transitions is crude, and those within an ion's own shell, which colour many such crystals, are missing. Its magnetic order, with its orbitals, has less symmetry than the given structure, and so adds to any difference between polarisations. Domains, or warmth, would average that part out. r²SCAN+U misplaces the f levels of Gd, so the transitions from or to them are unreliable.", "The onsets share the error of HSE06's gap. In our tests on 44 magnetic insulators of 3d metals, HSE06 missed the measured gap, mostly an edge of absorption, by 0.7 eV on average, and was usually too wide.", "Coordinates of k are in the reciprocal axes of the conventional cell.", "The remaining notes are on the crystal's structure and ground state.", "In our tests on oxides, the gap in r²SCAN with a U missed measured ones by 0.5 eV on average, and was about as often too wide as too narrow.", "r²SCAN+U can choose the wrong magnetic order, or give one to a crystal that really has none."], "caution": "The crystal's structure or ground state is in some doubt; see the notes after the results.", "structure": {"cell": {"a": 9.302, "b": 9.922, "c": 10.036, "alpha": 91.93, "beta": 94.23, "gamma": 115.96}, "sites": [["Rb", "1a", 0, 0, 0], ["Rb", "2i", 0.1271, 0.9767, 0.3752], ["Rb", "2i", 0.1827, 0.44, 0.9054], ["Rb", "2i", 0.4248, 0.7911, 0.6578], ["Gd", "1g", 0, 0.5, 0.5], ["Fe", "2i", 0.3359, 0.0935, 0.754], ["Fe", "2i", 0.3426, 0.422, 0.2776], ["Fe", "2i", 0.3448, 0.8933, 0.0325], ["P", "2i", 0.0593, 0.7576, 0.7795], ["P", "2i", 0.2902, 0.3326, 0.572], ["P", "2i", 0.3029, 0.7319, 0.3053], ["P", "2i", 0.4088, 0.2309, 0.0382], ["O", "2i", 0.0789, 0.6273, 0.7104], ["O", "2i", 0.1159, 0.2674, 0.2247], ["O", "2i", 0.126, 0.7837, 0.9286], ["O", "2i", 0.1504, 0.9021, 0.705], ["O", "2i", 0.1636, 0.392, 0.5536], ["O", "2i", 0.2046, 0.7099, 0.4255], ["O", "2i", 0.215, 0.1754, 0.6268], ["O", "2i", 0.2403, 0.8036, 0.1968], ["O", "2i", 0.2842, 0.5793, 0.2465], ["O", "2i", 0.3155, 0.2167, 0.8993], ["O", "2i", 0.3206, 0.0849, 0.1081], ["O", "2i", 0.3455, 0.3122, 0.4335], ["O", "2i", 0.4067, 0.3651, 0.1174], ["O", "2i", 0.414, 0.7331, 0.9712], ["O", "2i", 0.4327, 0.0075, 0.8764], ["O", "2i", 0.4297, 0.4415, 0.6695], ["O", "2i", 0.4816, 0.8366, 0.3546]], "relaxed_in": "r²SCAN+U (U = 2.5 eV on Fe)", "starting_structure": "a calculated one from the Materials Project"}, "values": {"refractive_index_at_long_wavelengths": 1.7, "electronic_permittivity": 2.89, "refractive_index_at_589_nm": 1.73, "refractive_index_at_589_nm_by_polarisation": {"at 46° from c": 1.71, "at 55° from b": 1.73, "at 45° from a": 1.76}, "birefringence_at_long_wavelengths": 0.039, "birefringence_at_589_nm": 0.05, "abbe_number": 26, "onset_of_direct_absorption_at_1_per_μm_eV": 3.82, "onset_above_band_gap_eV": 0.11, "onset_of_direct_absorption_at_10_per_μm_eV": 3.98, "direct_absorption_at_589_nm_per_μm": 0, "efficiency_of_an_ideal_solar_cell_0.5_μm_thick_by_direct_absorption_percent": 0.2}, "ground_state": {"method": "r²SCAN+U", "program": "dft", "energy_above_hull_meV_per_atom": 0, "magnetic_order": "ferrimagnetic", "kind_of_order_is_decided_in_this_method": false}, "notes_on_the_results": {"notes": ["Every transition is moved up by 1.12 eV, which makes the least direct gap 3.72 eV, as in HSE06. That is also its band gap, to within 0.02 eV.", "The transition across r²SCAN+U's least direct gap, at the zone-boundary point k = (0, 0.5, 0), is forbidden or nearly so: its Kane energy 2|p|²/m is under 0.01 eV. The first transition at that point whose mean Kane energy is 1 eV or more lies 1.67 eV higher.", "Some polarisation reaches 1 per μm at 3.80 eV, and at 3.92 eV all of them do, a spread of 0.12 eV. The first polarisation lies at 43° from a and the last at 49° from b, 39° apart.", "Up to 11 eV, the mean ε₂, smoothed by 0.1 eV, has peaks of 1.9 at 4.9 eV and 1.2 at 6.3 eV.", "The remaining notes are on the crystal's structure and ground state.", "The magnetic order is undecided, since the lowest states are too close to rank with confidence."]}, "run_times": {"this_property": ["HSE06 single point with band energies (56 atoms, 8 k-points, bands at 4 k-points, spin-polarised): 1.9 min on 32 vCPUs (AMD EPYC).", "r²SCAN+U single point with independent-particle optics (56 atoms, 48 k-points, 429 bands, k·p interpolation between the k-points, spin-polarised): 7.6 min on 16 vCPUs (AMD EPYC).", "r²SCAN+U single point with independent-particle optics (56 atoms, 48 k-points, 1 k-point for the optics, 131 empty bands, spin-polarised): 18 min on 16 vCPUs (AMD EPYC).", "Together these used 7.8 vCPU-hours."]}}